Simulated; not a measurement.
{"formula": "Tl3Pb2CeTe6", "space_group": "C2/m", "property": "Bader charges", "method": {"name": "r²SCAN+rVV10, with Bader's analysis of the density", "program": "our DFT code", "known_error": "In our tests on over 100 crystals, our DFT code's and VASP's mean charges of an element differed by 0.01 e in the median, and by about 0.3 e at most, in perchlorates, where our DFT code's match a calculation with all the electrons."}, "notes": ["A Bader charge is not an oxidation state: in a salt it's usually smaller, and in an alloy it also counts how the atoms share the space.", "Our own script averages the atoms' charges, and gives any maximum of the density on a bond between two like atoms of a non-metal or metalloid to those atoms.", "Electrons between the atoms, as in an electride, count as an atom's unless the density has a maximum there.", "The values leave out spin–orbit coupling.", "The remaining notes are on the crystal's structure and ground state.", "r²SCAN leaves the 4f electron of trivalent Ce at the Fermi level, which can make an insulator a metal. A partly filled 4f shell has several states in r²SCAN, and a calculation can end in one that is up to 0.1 eV per atom above the lowest."], "values": {"mean_charges_e": {"Tl": 0.47, "Pb": 0.75, "Ce": 1.66, "Te": -0.76}, "mean_basin_volumes_Å3": {"Tl": 30.4, "Pb": 27.6, "Ce": 21.7, "Te": 41.3}}, "structure": {"cell": {"a": 7.938, "b": 13.711, "c": 8.096, "beta": 109.18}, "sites": [["Tl", "2a", 0, 0, 0], ["Tl", "4g", 0, 0.328, 0], ["Pb", "4h", 0, 0.1643, 0.5], ["Ce", "2d", 0, 0.5, 0.5], ["Te", "4i", 0.2627, 0, 0.7379], ["Te", "8j", 0.2362, 0.3398, 0.7295]], "relaxed_in": "r²SCAN+rVV10", "starting_structure": "a calculated one from the Alexandria database"}, "ground_state": {"method": "r²SCAN+rVV10", "program": "our DFT code", "energy_above_hull_meV_per_atom": 57, "magnetic_order": "none"}, "run_times": {"this_property": ["Our DFT code, r²SCAN+rVV10 single point with Bader charges (12 atoms, 240 k-points): 1.8 min on 16 vCPUs (Intel Xeon)."]}}